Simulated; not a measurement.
{"stack_from_the_bottom_up": "Si-terminated NiSi2(111) | 7 atomic planes of N-terminated TiN(111) | Si-terminated NiSi2(111)", "subject": "The electrical resistance and the adhesion of a thin crystalline layer between two conductors, as at the floor of a via in a chip's wiring.", "series": ["Conductors on both sides of 7 atomic planes of N-terminated TiN(111) (what changes is the conductor, and with it the match of the lattices)", "Liners between two crystals of Si-terminated NiSi2(111) (what changes is the liner, which is one sheet, a film of about 1 nm, or a few such films)"], "method": {"structure": "Plane-wave PAW r²SCAN in our DFT code, at 0 K, with a smooth cutoff centred on 510 eV and no spin–orbit coupling. The slab has 252 atoms and 90 Å², with vacuum beyond it and a dipole correction. Its crystals share one plane lattice, at which each bulk was relaxed along the normal. Each lead's outer planes keep that bulk's spacing, and the upper ones move as one block. The rest was relaxed with 12 k-points in the plane and 0.2 eV of Gaussian smearing, without spin.", "search": "The learned potentials PET-MAD-XS and PET-MAD proposed forms, in 495 relaxations and short anneals. Those varied each crystal's translation and twin, and the number of each lead's atoms at its face (by whole formula units), which come from or go to its bulk. 2 of 2 independent searches ended within 0.01 J/m² of PET-MAD's lowest. r²SCAN relaxed 5 forms, and the lowest that kept both leads' crystals whole is given. The faces, their terminations and orientation, and the repeat were chosen, and not searched. The interfaces were kept sharp, so mixing and reaction weren't tried.", "resistance": "Landauer transmission at zero bias between two semi-infinite perfect crystals, from plane-wave PAW DFT in our DFT code, in r²SCAN, PBEsol and LAK (the meta-GGA of Lebeda, Aschebrock and Kümmel), all on one structure. The junction's potential comes from a slab of 378 atoms, with about 15 Å or more of each crystal, k-points that span 38 Å or more, a Gaussian smearing of 0.1 eV and no search for lower electronic states. Each crystal's potential comes from a bulk run of its own. The plane waves fade out smoothly around 510 eV in r²SCAN, 480 eV in PBEsol and 570 eV in LAK. The conductance per area, G, is averaged over the electrons' energies at 300 K, with the atoms at rest, and is summed over 74 inequivalent k-points in r²SCAN, on a fixed mesh of 12×12. With G₁ and G₂ the perfect crystals' ballistic conductances, the specific resistance is 1/G − (1/G₁ + 1/G₂)/2, a formula that takes the arriving electrons' directions to be randomised. 1 fΩ m² is 10⁻¹⁵ Ω m².", "adhesion": "The work of adhesion parts two materials. A bare lead is left with a perfect, pure face, for which any atoms come from or go to its bulk, and a film stays on its other side. The stack has the same layers from both ends, so only its upper side was parted. Each half keeps the stack's plane lattice, and was shaken and relaxed by r²SCAN, with no search for reconstructions. The energies are single points with 22 k-points and 0.15 eV of smearing, extrapolated to none, each with a search for lower electronic states, which tries other magnetic orders in r²SCAN only. PBEsol and RPBE use r²SCAN's structures, scaled evenly to their own mean volume of the two leads."}, "checks_and_errors": {"resistance": "This method missed its lab check. On sharp joins of 27 pairs of elemental metals, the main method differed from the resistances measured in cold, mostly sputtered multilayers by a factor of 1.8 on average, with 16 too high, and several off by over threefold. A magnet counted by a quarter of the sum of its two spins' resistances. Without the 4 pairs that mix most in those samples the mean factor was 1.6. Where two pairs' measurements differ by over 75%, it ordered them rightly 83% of the time. Through a layer of h-BN it was many orders of magnitude under the one measurement, whose transferred sheet may not have been in clean contact. We found no usable measurement for a conducting liner, a residue or a compound's join. As a second code, SIESTA with TBtrans repeated 88 of our smaller junctions in PBEsol, on the same structures and by the same formula. Of those, 53 had a liner or residue, and 81 were drawn at random. It gave no result on 2 more. It hadn't finished 2 more. Our DFT code's whole resistance differed from SIESTA's by a median 1.9%, and by at most 17%.", "adhesion": "Works of adhesion missed our lab check, on 12 similar pairs, nearly all with Cu. Clean cells at 0 K differed from the measurements, most of which were made hot, by 99% of their size on average (10 too high).", "our_tests_of_these_stacks": "In 12 stacks, longer leads with refined k-points moved the resistance by under 4%, but by 9% through graphene. In eight, denser k-points moved the work by under 1%. Relaxing 4 Å more of each lead moved the work by up to 3%, and the resistance by up to 4% in six joins and by 5, 9 and 21% through three crystalline films. In 11 such stacks drawn at random, a search of twice the effort from another seed found a form over 0.01 J/m² lower once, by 0.08 J/m². The match matters more: Mo(001) | TiN(001) | Mo(001) had about three times the resistance and twice the adhesion with Mo[100] along TiN[110], atom for atom, as with their cube axes aligned, at 8:9 cells. ", "limits": "The film has no vacancies or grain boundaries, and its atoms are at rest, so it lacks a real film's own resistivity, and its resistance needn't rise with its thickness. A real liner is often amorphous, off its formula or oxidised. A small repeat has no widely spaced misfit dislocations, and fixes the crystals' orientation and strain."}, "layers_in_r²SCAN": {"lower NiSi2": {"crystal": "fluorite", "surface_cells": 7, "principal_strains_in_the_plane_percent": [1.0, 1.0], "strain_along_the_normal_percent": -0.6}, "TiN": {"crystal": "rock salt", "surface_cells": 12, "principal_strains_in_the_plane_percent": [-1.9, -1.9], "height_from_its_lowest_atom_to_its_highest_A": 7.48, "mean_and_largest_distance_of_an_atom_from_its_crystal's_site_A": [0.11, 0.23], "least_angle_between_its_closest_rows_of_metal_or_Si_atoms_and_those_of_the_crystal_below_deg": 11}, "upper NiSi2": {"crystal": "fluorite", "surface_cells": 7, "principal_strains_in_the_plane_percent": [1.0, 1.0], "strain_along_the_normal_percent": -0.6, "least_angle_between_its_closest_rows_of_metal_or_Si_atoms_and_those_of_the_crystal_below_deg": 11, "orientation": "the lower lead's"}, "atoms_added_to_the_lower_and_the_upper_lead's_perfect_face": [0, 0]}, "resistance": {"by_method": {"r²SCAN": {"specific_resistance_fOhm_m2": 3.59, "conductance_per_fOhm_m2": 0.1844, "perfect_crystal's_ballistic_conductance_per_fOhm_m2": 0.547, "percent_of_channels_reflected": 66.3, "change_in_the_resistance_on_every_other_k_point_percent": 0.2}, "PBEsol": {"specific_resistance_fOhm_m2": 3.23, "conductance_per_fOhm_m2": 0.2039, "perfect_crystal's_ballistic_conductance_per_fOhm_m2": 0.598, "percent_of_channels_reflected": 65.9, "change_in_the_resistance_on_every_other_k_point_percent": 3.0}, "LAK": {"specific_resistance_fOhm_m2": 3.78, "conductance_per_fOhm_m2": 0.1762, "perfect_crystal's_ballistic_conductance_per_fOhm_m2": 0.529, "percent_of_channels_reflected": 66.7, "change_in_the_resistance_on_every_other_k_point_percent": 1.0}}, "range_across_methods_as_percent_of_their_mean": 15.6, "what_it_adds_to_a_via_of_10_by_10_nm_in_r²SCAN_ohm": 35.9}, "adhesion": {"TiN | upper NiSi2": {"work_of_adhesion_J_m2": {"r²SCAN": 2.05, "PBEsol": 2.51, "RPBE": 1.39}, "work_functions_of_the_parted_faces_in_r²SCAN_eV": {"lower half": 7.16, "upper half": 4.69}}}, "with_copper_for_comparison": {"Cu(111) | 7 atomic planes of N-terminated TiN(111) | Cu(111)": {"specific_resistance_fOhm_m2": {"r²SCAN": 2.62, "PBEsol": 2.2, "LAK": 2.89}, "work_of_adhesion_J_m2": {"r²SCAN": 1.85, "PBEsol": 2.19, "RPBE": 0.94}}}, "bonds_and_charges_in_r²SCAN": {"lower NiSi2 | TiN": {"spacing_of_the_two_first_layers_A": 1.36, "their_ranges_of_heights_A": [0.66, 0.21], "pairs_of_the_two_materials": {"Si-N": {"shortest_A": 1.72, "within_2.18_A": {"per_nm2": 13.4, "mean_A": 1.79}}, "Si-Ti": {"shortest_A": 2.61, "within_3.07_A": {"per_nm2": 6.7, "mean_A": 2.7}}, "Ni-N": {"shortest_A": 2.15, "within_2.41_A": {"per_nm2": 3.3, "mean_A": 2.15}}, "Ni-Ti": {"shortest_A": 3.41}}, "atoms_at_the_interface": {"lower NiSi2": {"Si": {"atoms": 7, "mean_bader_charge_e": 1.57}}, "TiN": {"N": {"atoms": 12, "mean_bader_charge_e": -1.84}}}}, "TiN | upper NiSi2": {"spacing_of_the_two_first_layers_A": 1.36, "their_ranges_of_heights_A": [0.21, 0.66], "pairs_of_the_two_materials": {"N-Si": {"shortest_A": 1.72, "within_2.18_A": {"per_nm2": 13.4, "mean_A": 1.79}}, "N-Ni": {"shortest_A": 2.15, "within_2.41_A": {"per_nm2": 3.3, "mean_A": 2.15}}, "Ti-Si": {"shortest_A": 2.61, "within_3.07_A": {"per_nm2": 6.7, "mean_A": 2.7}}, "Ti-Ni": {"shortest_A": 3.41}}, "atoms_at_the_interface": {"TiN": {"N": {"atoms": 12, "mean_bader_charge_e": -1.84}}, "upper NiSi2": {"Si": {"atoms": 7, "mean_bader_charge_e": 1.57}}}}, "the leads' deeper relaxed planes": {"lower NiSi2": {"Si": {"atoms": 21, "mean_bader_charge_e": 0.5}, "Ni": {"atoms": 7, "mean_bader_charge_e": -0.94}}, "upper NiSi2": {"Si": {"atoms": 21, "mean_bader_charge_e": 0.5}, "Ni": {"atoms": 7, "mean_bader_charge_e": -0.94}}}, "net_bader_charge_e_per_nm2": {"lower NiSi2": 11.0, "TiN": -22.0, "upper NiSi2": 11.0}}, "structure": {"about": "The relaxed slab. Its first 42 atoms and its next 42 are perfect crystal, which the lower and the upper lead continue.", "cell_A": [[10.1732, 0.0, 0.0], [-5.0866, 8.8102, 0.0], [0.0, 0.0, 46.0]], "atoms_A": [["Si", 2.048, 6.722, 11.112], ["Si", 6.408, 1.687, 11.112], ["Si", 5.681, 5.463, 11.112], ["Si", -0.132, 0.429, 11.112], ["Si", -0.859, 4.205, 11.112], ["Si", -1.586, 7.98, 11.112], ["Si", 2.774, 2.946, 11.112], ["Ni", 1.321, 4.624, 10.351], ["Ni", 0.594, 8.4, 10.351], ["Ni", 4.954, 3.365, 10.351], ["Ni", 4.228, 7.141, 10.351], ["Ni", 8.588, 2.107, 10.351], ["Ni", -2.312, 5.883, 10.351], ["Ni", 2.048, 0.848, 10.351], ["Si", 3.501, 5.044, 9.59], ["Si", 7.861, 0.009, 9.59], ["Si", 7.134, 3.785, 9.59], ["Si", -3.766, 7.561, 9.59], ["Si", 0.594, 2.526, 9.59], ["Si", -0.132, 6.302, 9.59], ["Si", 4.228, 1.268, 9.59], ["Si", 0.594, 8.4, 8.022], ["Si", 4.954, 3.365, 8.022], ["Si", 4.228, 7.141, 8.022], ["Si", 8.588, 2.107, 8.022], ["Si", -2.312, 5.883, 8.022], ["Si", 2.048, 0.848, 8.022], ["Si", 1.321, 4.624, 8.022], ["Ni", -0.132, 6.302, 7.261], ["Ni", 4.228, 1.268, 7.261], ["Ni", 3.501, 5.044, 7.261], ["Ni", 7.861, 0.009, 7.261], ["Ni", 7.134, 3.785, 7.261], ["Ni", -3.766, 7.561, 7.261], ["Ni", 0.594, 2.526, 7.261], ["Si", 2.048, 6.722, 6.5], ["Si", 6.408, 1.687, 6.5], ["Si", 5.681, 5.463, 6.5], ["Si", -0.132, 0.429, 6.5], ["Si", -0.859, 4.205, 6.5], ["Si", -1.586, 7.98, 6.5], ["Si", 2.774, 2.946, 6.5], ["Si", 1.475, 1.057, 33.609], ["Si", 0.748, 4.833, 33.609], ["Si", 0.021, 8.608, 33.609], ["Si", 4.381, 3.574, 33.609], ["Si", 3.655, 7.35, 33.609], ["Si", 8.014, 2.315, 33.609], ["Si", -2.885, 6.091, 33.609], ["Ni", 9.468, 0.637, 34.37], ["Ni", -1.432, 4.413, 34.37], ["Ni", -2.159, 8.189, 34.37], ["Ni", 2.201, 3.155, 34.37], ["Ni", 1.475, 6.93, 34.37], ["Ni", 5.835, 1.896, 34.37], ["Ni", 5.108, 5.672, 34.37], ["Si", 0.021, 2.735, 35.131], ["Si", -0.705, 6.511, 35.131], ["Si", 3.655, 1.476, 35.131], ["Si", 2.928, 5.252, 35.131], ["Si", 7.288, 0.218, 35.131], ["Si", 6.561, 3.994, 35.131], ["Si", -4.339, 7.769, 35.131], ["Si", -2.159, 8.189, 36.699], ["Si", 2.201, 3.155, 36.699], ["Si", 1.475, 6.93, 36.699], ["Si", 5.835, 1.896, 36.699], ["Si", 5.108, 5.672, 36.699], ["Si", 9.468, 0.637, 36.699], ["Si", -1.432, 4.413, 36.699], ["Ni", -4.339, 7.769, 37.46], ["Ni", 0.021, 2.735, 37.46], ["Ni", -0.705, 6.511, 37.46], ["Ni", 3.655, 1.476, 37.46], ["Ni", 2.928, 5.252, 37.46], ["Ni", 7.288, 0.218, 37.46], ["Ni", 6.561, 3.994, 37.46], ["Si", 1.475, 1.057, 38.221], ["Si", 0.748, 4.833, 38.221], ["Si", 0.021, 8.608, 38.221], ["Si", 4.381, 3.574, 38.221], ["Si", 3.655, 7.35, 38.221], ["Si", 8.014, 2.315, 38.221], ["Si", -2.885, 6.091, 38.221], ["N", 4.167, 4.715, 18.626], ["N", 6.541, 3.38, 18.622], ["N", -1.065, 1.923, 18.757], ["N", 1.659, 0.506, 18.753], ["N", -0.833, 7.818, 18.833], ["N", 1.553, 6.16, 18.833], ["N", 1.483, 3.502, 18.675], ["N", 4.196, 1.998, 18.626], ["N", 6.593, 0.272, 18.669], ["N", 4.143, 7.665, 18.753], ["N", -3.338, 6.316, 18.661], ["N", -1.072, 4.916, 18.831], ["Ti", 3.276, 6.2, 19.843], ["Ti", 5.827, 4.884, 19.89], ["Ti", -1.905, 3.407, 19.832], ["Ti", 0.7, 1.966, 19.782], ["Ti", 3.361, 0.479, 19.854], ["Ti", 0.798, 7.657, 19.99], ["Ti", 0.62, 4.824, 20.018], ["Ti", 3.199, 3.348, 19.869], ["Ti", 5.864, 1.841, 19.888], ["Ti", 8.324, 0.375, 19.79], ["Ti", -4.278, 7.764, 19.733], ["Ti", -1.748, 6.393, 19.999], ["N", 2.421, 4.823, 21.167], ["N", 4.97, 3.366, 21.116], ["N", 7.515, 1.872, 21.095], ["N", -0.109, 0.43, 21.023], ["N", -2.66, 7.816, 21.104], ["N", -0.121, 6.289, 21.232], ["N", -0.151, 3.337, 21.139], ["N", 2.418, 1.922, 21.092], ["N", 4.984, 0.436, 21.162], ["N", 2.456, 7.742, 21.126], ["N", 4.983, 6.314, 21.07], ["N", -2.669, 4.821, 21.15], ["Ti", 1.566, 6.319, 22.444], ["Ti", 4.144, 4.826, 22.347], ["Ti", 6.675, 3.316, 22.359], ["Ti", -1.004, 1.896, 22.298], ["Ti", 1.589, 0.464, 22.278], ["Ti", -0.954, 7.786, 22.386], ["Ti", -0.973, 4.797, 22.443], ["Ti", 1.62, 3.365, 22.423], ["Ti", 4.115, 1.945, 22.362], ["Ti", 6.646, 0.434, 22.374], ["Ti", 4.137, 7.752, 22.277], ["Ti", -3.516, 6.285, 22.335], ["N", 0.726, 4.831, 23.698], ["N", 3.275, 3.389, 23.626], ["N", 5.82, 1.895, 23.605], ["N", 8.368, 0.437, 23.554], ["N", -4.349, 7.782, 23.489], ["N", -1.81, 6.255, 23.617], ["N", -1.801, 3.339, 23.629], ["N", 0.768, 1.924, 23.582], ["N", 3.286, 0.44, 23.571], ["N", 0.72, 7.757, 23.651], ["N", 3.247, 6.329, 23.595], ["N", 5.806, 4.825, 23.559], ["Ti", -0.192, 6.307, 24.988], ["Ti", 2.466, 4.886, 24.931], ["Ti", 4.926, 3.42, 24.833], ["Ti", 7.591, 1.913, 24.852], ["Ti", -0.003, 0.436, 24.703], ["Ti", -2.722, 7.678, 24.723], ["Ti", -2.744, 4.782, 24.867], ["Ti", -0.084, 3.295, 24.939], ["Ti", 2.522, 1.853, 24.889], ["Ti", 4.962, 0.376, 24.831], ["Ti", 2.427, 7.871, 24.878], ["Ti", 4.905, 6.413, 24.732], ["N", -1.042, 4.754, 25.968], ["N", 1.682, 3.338, 25.965], ["N", 4.249, 1.881, 26.099], ["N", 6.623, 0.545, 26.095], ["N", 4.151, 7.911, 25.889], ["N", 6.536, 6.253, 25.889], ["N", 6.594, 3.263, 26.095], ["N", -0.867, 1.759, 26.046], ["N", 1.688, 0.344, 25.89], ["N", -1.131, 7.755, 26.06], ["N", 1.56, 6.406, 25.968], ["N", 4.197, 4.988, 26.052], ["Si", -1.357, 4.512, 27.643], ["Si", -2.356, 8.443, 27.2], ["Si", 2.053, 3.181, 27.64], ["Si", 1.513, 6.804, 27.642], ["Si", 5.82, 1.898, 26.98], ["Si", 5.403, 5.699, 27.197], ["Si", 9.336, 0.359, 27.195], ["Ni", 6.606, 3.941, 28.139], ["Ni", -4.35, 7.768, 28.359], ["Ni", -0.08, 2.735, 28.369], ["Ni", -0.672, 6.592, 28.355], ["Ni", 3.655, 1.553, 28.14], ["Ni", 2.964, 5.175, 28.362], ["Ni", 7.203, 0.195, 28.138], ["Si", -2.863, 6.13, 28.891], ["Si", 1.411, 1.068, 28.894], ["Si", 0.736, 4.835, 28.932], ["Si", -0.038, 8.681, 28.948], ["Si", 4.455, 3.58, 28.948], ["Si", 3.662, 7.302, 28.893], ["Si", 7.967, 2.238, 28.949], ["Si", -0.02, 2.698, 30.579], ["Si", -0.728, 6.561, 30.569], ["Si", 3.668, 1.511, 30.441], ["Si", 2.971, 5.244, 30.573], ["Si", 7.242, 0.219, 30.44], ["Si", 6.573, 3.959, 30.441], ["Si", -4.346, 7.771, 30.574], ["Ni", 7.983, 2.286, 31.307], ["Ni", -2.893, 6.052, 31.275], ["Ni", 1.505, 1.076, 31.277], ["Ni", 0.741, 4.835, 31.257], ["Ni", 0.002, 8.646, 31.305], ["Ni", 4.414, 3.569, 31.305], ["Ni", 3.615, 7.374, 31.277], ["Si", -1.443, 4.395, 32.036], ["Si", -2.17, 8.184, 32.03], ["Si", 2.215, 3.161, 32.036], ["Si", 1.456, 6.946, 32.037], ["Si", 5.829, 1.896, 32.061], ["Si", 5.101, 5.68, 32.03], ["Si", 9.47, 0.635, 32.031], ["Si", 1.974, 0.749, 17.078], ["Si", -2.113, 5.628, 17.521], ["Si", 8.737, 2.079, 17.081], ["Si", 4.191, 7.267, 17.079], ["Si", 4.97, 3.362, 17.741], ["Si", 0.301, 8.372, 17.524], ["Si", 1.454, 4.902, 17.527], ["Ni", 4.184, 1.32, 16.582], ["Ni", -0.12, 6.302, 16.362], ["Ni", 0.696, 2.525, 16.352], ["Ni", -3.797, 7.478, 16.367], ["Ni", 7.135, 3.707, 16.581], ["Ni", 7.826, 0.086, 16.359], ["Ni", 3.587, 5.066, 16.583], ["Si", -1.607, 7.941, 15.83], ["Si", -0.794, 4.193, 15.827], ["Si", -0.119, 0.426, 15.788], ["Si", 5.741, 5.39, 15.773], ["Si", 6.335, 1.681, 15.773], ["Si", 2.041, 6.769, 15.828], ["Si", 2.823, 3.023, 15.772], ["Si", 0.636, 2.563, 14.142], ["Si", -3.742, 7.511, 14.152], ["Si", 7.122, 3.75, 14.28], ["Si", 7.818, 0.018, 14.147], ["Si", 3.547, 5.042, 14.281], ["Si", 4.216, 1.302, 14.28], ["Si", -0.125, 6.301, 14.147], ["Ni", 2.807, 2.975, 13.414], ["Ni", -1.577, 8.02, 13.446], ["Ni", -0.889, 4.185, 13.444], ["Ni", -0.125, 0.426, 13.464], ["Ni", 5.701, 5.426, 13.416], ["Ni", 6.376, 1.692, 13.416], ["Ni", 2.088, 6.698, 13.444], ["Si", 2.059, 0.866, 12.685], ["Si", -2.301, 5.887, 12.691], ["Si", 8.574, 2.1, 12.685], ["Si", 4.247, 7.126, 12.684], ["Si", 4.961, 3.365, 12.66], ["Si", 0.601, 8.391, 12.691], ["Si", 1.319, 4.626, 12.69]]}, "run_times": ["r²SCAN relaxation of a bulk crystal, in our DFT code (3 atoms): 10 s on 16 vCPUs (AMD EPYC).", "r²SCAN relaxation of a bulk crystal, in our DFT code (2 atoms): 5 s on 8 vCPUs (AMD EPYC).", "r²SCAN relaxation of the bulk crystals on their common plane lattice, in our DFT code (3 atoms): 83 s on 16 vCPUs (Intel Xeon).", "search for the stack's forms with the learned potentials PET-MAD-XS and PET-MAD, 2 runs (252 atoms): 2,051 to 2,537 s each on 16 vCPUs (Intel Xeon).", "r²SCAN relaxation of the stack, in our DFT code, 5 runs (252 atoms): 1,381 to 2,339 s each on 32 vCPUs (AMD EPYC, Intel Xeon).", "r²SCAN single point, in our DFT code, 2 runs (168 to 252 atoms): 120 to 145 s each on one H100.", "r²SCAN relaxation of one of the parted halves, in our DFT code (168 atoms): 45 s on one H100.", "PBEsol relaxation of a bulk crystal, in our DFT code (3 atoms): 7 s on 16 vCPUs (AMD EPYC).", "PBEsol single point, in our DFT code, 3 runs (84 to 252 atoms): 29 to 61 s each on one H100.", "RPBE relaxation of a bulk crystal, in our DFT code (3 atoms): 9 s on 16 vCPUs (AMD EPYC).", "RPBE single point, in our DFT code, 2 runs (168 to 252 atoms): 46 to 69 s each on one H100.", "r²SCAN relaxation of one of the parted halves, in our DFT code (84 atoms): 130 s on 16 vCPUs (AMD EPYC).", "r²SCAN single point, in our DFT code (84 atoms): 3,047 s on 16 vCPUs (Intel Xeon).", "PBEsol single point, in our DFT code, in which at least one calculation stopped for want of memory: 494 s on 16 vCPUs (AMD EPYC).", "RPBE single point, in our DFT code (84 atoms): 1,171 s on 16 vCPUs (Intel Xeon).", "r²SCAN transmission in our DFT code (378 atoms): 166 s on one H100.", "PBEsol transmission in our DFT code (378 atoms): 157 s on one H100.", "LAK transmission in our DFT code (378 atoms): 224 s on one H100."]}